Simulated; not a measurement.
{"formula": "AgCuRe2O8", "space_group": "C2/m", "property": "relaxed structure and formation energy", "method": {"name": "r²SCAN+rVV10", "program": "our DFT code", "known_error": "On layered crystals in our tests, it missed measured formation enthalpies by 0.08 eV per atom and volumes by 1.9% on average. Its competing phases and elements may have used any of our builds. Put on one zero, their energies agreed within 0.13 meV per atom in nine of ten, but about one magnetic run in fifty ended in another state."}, "notes": ["The values with spin–orbit coupling rest on a further run, with no atom moved. All the others leave it out. In our tests on six compounds, our DFT code and VASP differed by 0.01 eV per atom on average in the coupling's effect on the formation energy.", "The hull is built from a list of measured and predicted phases of these elements, in the same method. Most of those were relaxed by a learned potential and then loosely by DFT, which in a few left the potential's cell as it was.", "In our tests the cohesive energies of 22 transition metals missed by 0.4 eV per atom on average, and a compound carries its elements' errors in proportion.", "A label such as O1 counts that element's sites, in the structure's order.", "The formation energy is relative to fcc Ag, fcc Cu, hcp Re and O₂ molecules.", "Our list of phases has no other structure of this formula, so none was compared.", "r²SCAN binds monovalent Cu in oxides too weakly against divalent Cu and the metal, by about 0.1 eV for each Cu atom in our test against measurement. So it makes Cu₂O unstable against CuO and Cu, though the real one is stable.", "r²SCAN+rVV10 puts Cu's and Ag's filled d levels too high, so such a compound's gap is typically 0.8 to 1.5 eV too narrow, and can close."], "caution": "Some of these results are doubtful; see the notes after them.", "values": {"formation_energy_eV_per_atom": -1.355, "energy_above_hull_meV_per_atom": 94, "cohesive_energy_eV_per_atom": 5.2, "band_gap_eV": 1.14, "gap_is_direct": false, "least_direct_gap_eV": 1.28, "density_g_per_cm3": 6.1, "volume_Å3_per_atom": 15.24, "magnetic_order": "none", "formation_energy_with_spin_orbit_eV_per_atom": -1.343, "band_gap_with_spin_orbit_eV": 1.12, "least_direct_gap_with_spin_orbit_eV": 1.25, "dimensions_of_bonding": 3, "is_polar": false, "nearest_neighbours_Å": {"Re–O": 1.73, "Cu–O": 2.0, "Ag–O": 2.09}, "neighbours": {"Ag": "2 O at 2.09 Å (180° apart)", "Cu": "6 O (4 at 2.00 and 2 at 2.44 Å) [CuO₆ octahedron, uneven bonds, angles 84 to 96°]", "Re": "4 O (3 at 1.73 and 1 at 1.76 Å) [ReO₄ tetrahedron]", "O1": "1 Re at 1.76 Å and 1 Ag at 2.09 Å (Re–O–Ag 121°)", "O2": "1 Re at 1.73 Å and 1 Cu at 2.44 Å (Re–O–Cu 121°)", "O3": "1 Re at 1.73 Å and 1 Cu at 2.00 Å (Re–O–Cu 157°)"}, "shortest_distances_of_other_pairs_Å": {"Ag–Re": 3.36, "Cu–Re": 3.65}, "lowest_mixture_of_other_formulas": [{"formula": "AgReO4", "space_group": "I4_1/a", "share_of_atoms": 0.5, "formation_energy_eV_per_atom": -1.425, "structure_is_from": "the Materials Project"}, {"formula": "CuReO4", "space_group": "P2/c", "share_of_atoms": 0.5, "formation_energy_eV_per_atom": -1.473, "structure_is_from": "the Materials Project"}], "energy_above_that_mixture_meV_per_atom": 94}, "structure": {"cell": {"a": 9.939, "b": 5.573, "c": 7.042, "beta": 110.28}, "sites": [["Ag", "2a", 0, 0, 0], ["Cu", "2d", 0, 0.5, 0.5], ["Re", "4i", 0.2323, 0, 0.7485], ["O", "4i", 0.206, 0, 0.9836], ["O", "4i", 0.4138, 0, 0.7854], ["O", "8j", 0.1515, 0.2514, 0.6118]], "relaxed_in": "r²SCAN+rVV10", "before_relaxation": {"source": "a calculated one from the Alexandria database", "space_group": "C2/m", "cell": {"a": 11.755, "b": 5.656, "c": 7.128, "beta": 116.65}, "sites": [["Ag", "2a", 0, 0, 0], ["Cu", "2d", 0, 0.5, 0.5], ["Re", "4i", 0.2037, 0, 0.7385], ["O", "4i", 0.1693, 0, 0.9581], ["O", "4i", 0.3679, 0, 0.8271], ["O", "8j", 0.1357, 0.253, 0.5834]]}}, "notes_on_the_results": {"notes": ["DFT reaches this structure both by itself and after a learned potential has taken the relaxation's first steps. No distortion of lower symmetry was looked for, except any that an order of spins or orbitals brings, so the crystal may be unstable against one.", "The crystal's relaxation moved far from the starting structure.", "Through its 6 O, Cu shares corners with 6 Re. Through its 4 O, Re shares corners with 3 Cu. That count leaves out Ag.", "The crystal's strongest bonds, judged by their lengths, formed layers before its relaxation, and now form a three-dimensional network. A bond that joins them, Cu–O, has shortened from 3.33 to 2.44 Å.", "No lower state came from starting with parallel or opposed spins.", "The band gap is indirect, from the zone-boundary point k = (0.5, 0.5, −0.5) to the zone-boundary point k = (0, 0, 0.5). The least direct gap lies at the zone-boundary point k = (0.5, 0.5, −0.5). Here k is in the reciprocal axes of the conventional cell."]}, "run_times": {"relaxation_and_ground_state": ["The learned potential PET-MAD, first guess at the structure, which DFT may not use (12 atoms): 15 s on 4 vCPUs (AMD EPYC).", "Our DFT code, r²SCAN+rVV10 single point, 5 runs (12 atoms): from 3 s (30 k-points, light settings) to 20 s (48 k-points, spin-polarised) on 4 vCPUs, summing to 55 s.", "Our DFT code, r²SCAN+rVV10 relaxation, 2 runs (12 atoms): 7 s (245 k-points, 2 steps) and 11 s (48 k-points, 9 steps) on 16 vCPUs.", "Our DFT code, r²SCAN+rVV10 relaxation, 2 runs (12 atoms, 30 k-points): 18 s (9 steps) and 19 s (6 steps) on 4 vCPUs.", "Our DFT code, r²SCAN+rVV10 single point with band energies (12 atoms, 48 k-points, bands at 114 k-points): 5 s on 16 vCPUs (Intel Xeon).", "Our DFT code, r²SCAN+rVV10 single point with band energies (12 atoms, 48 k-points, bands at 39 k-points): 18 s on 4 vCPUs (Intel Xeon).", "Our DFT code, r²SCAN+rVV10+SOC single point with band energies (12 atoms, 30 k-points, bands at 11 k-points): 7 s on 16 vCPUs (Intel Xeon).", "Together these used 16 vCPU-minutes."]}}